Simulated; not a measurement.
{"formula": "Gd(SO3)F", "space_group": "P2_1/m", "property": "effective masses", "method": {"name": "r²SCAN without spin–orbit coupling or phonons, as the bare bands' conductivity masses, averaged over each edge's carriers at 300 K", "program": "The DFT code and BoltzTraP2 26.3.1"}, "notes": ["A carrier's mass is the harmonic mean over directions.", "The distance to the next band is the least at one k-point, among the states within 0.1 eV of the edge.", "A density-of-states mass is that of one band with both spins which would hold as many carriers.", "Spin–orbit coupling on its heavy atoms can change the masses markedly.", "The moments are held in their order, which a real crystal may have lost at 300 K. Another order, even of nearly the same energy, can halve or double a heavy mass.", "Values are capped at 50 mₑ. A heavier mass is only rough, and the interpolation's noise can make it far too light.", "Coordinates of k are in the reciprocal axes of the conventional cell.", "The remaining notes are on the crystal's structure and ground state.", "The gap in r²SCAN is typically 20 to 30% too narrow, by our tests.", "r²SCAN can choose the wrong magnetic order, or give one to a crystal that really has none."], "caution": "Some of these results are doubtful; see the notes after them.", "structure": {"cell": {"a": 4.458, "b": 6.99, "c": 6.482, "beta": 95.27}, "sites": [["Gd", "2e", 0.0359, 0.25, 0.1454], ["S", "2e", 0.8291, 0.25, 0.6666], ["O", "2e", 0.0401, 0.25, 0.4987], ["O", "4f", 0.0623, 0.5827, 0.1849], ["F", "2e", 0.5336, 0.25, 0.1428]], "relaxed_in": "r²SCAN", "starting_structure": "a calculated one, made by putting other elements into a structure from the Materials Project or the Crystallography Open Database and relaxing it with the learned potential PET-OMat"}, "values": {"electron_mass_mₑ": "over 50", "electron_masses_by_direction_mₑ": {"along b": "over 50", "along c": "over 50", "normal to the bc plane": "over 50"}, "electron_density_of_states_mass_mₑ": 32, "effective_density_of_conduction_states_at_300_K_per_cm3": 4.6e+21, "conduction_bottom_at": "zone-boundary point k = (0.5, 0, 0)", "distance_to_the_next_conduction_band_of_its_spin_eV": 0.0, "distance_to_the_conduction_bottom_of_the_other_spin_eV": 1.23, "hole_mass_mₑ": 3.0, "hole_masses_by_direction_mₑ": {"along a": 1.2, "normal to the ab plane": 8.3, "along b": 23}, "hole_density_of_states_mass_mₑ": 5.8, "effective_density_of_valence_states_at_300_K_per_cm3": 3.5e+20, "valence_top_at": "near k = (0.5, 0.22, −0.06)", "distance_to_the_next_valence_band_of_its_spin_eV": 0.0, "distance_to_the_valence_top_of_the_other_spin_eV": 0.03}, "ground_state": {"method": "r²SCAN", "program": "dft", "energy_above_hull_meV_per_atom": 86, "magnetic_order": "ferromagnetic", "kind_of_order_is_decided_in_this_method": false}, "notes_on_the_results": {"notes": ["Electrons, whose edge lies at the zone-boundary point k = (0.5, 0, 0): 61 mₑ along b, 100 along c and 230 normal to the bc plane, with a harmonic mean of 99. Their density-of-states mass, that of one band with both spins which would hold as many carriers as all their valleys do, is 32.2 mₑ. At the edge's own wavevector, the next band of its spin lies 0.02 eV higher. Among the states within 0.1 eV of the edge, that vertical distance falls to zero. The other spin's edge lies about 1.23 eV higher.", "HSE06 puts the conduction bottom at zone-boundary point k = (0, 0.5, 0), so the electrons' masses may differ from these.", "The conduction bottom is probably gadolinium's empty 4f level, as it chiefly was in 161 of the 162 similar crystals with such heavy electrons whose edges we analysed. The electrons' masses then depend strongly on where that level falls, and in one repeat a second code's was nearly three times as heavy.", "The remaining notes are on the crystal's structure and ground state.", "The magnetic order is undecided, since the lowest states are too close to rank with confidence."], "on_the_method": {"known_error": "We have no test on magnets or on bands as narrow as its electrons' and holes', whose masses depend strongly on the functional, and whose real carriers often hop as small polarons."}}, "run_times": {"this_property": ["r²SCAN single point with band energies, 6 runs (12 atoms, 192 k-points, spin-polarised): from 7 s (bands at 2 k-points) to 40 s (bands at 320 k-points) on 16 vCPUs, summing to 2.7 min.", "BoltzTraP2, band interpolation and Boltzmann transport (12 atoms, 18 bands, 557 irreducible k-points): 11 s on 4 vCPUs (AMD EPYC).", "Together these used 44 vCPU-minutes."]}}